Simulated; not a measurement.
{"title": "Selective deposition: the packing of a layer of PhPO₃H₂ [phenylphosphonic acid] on methylated amorphous SiO₂ (a model of SiOCH), with 2.8 Si–CH₃ and 1.4 OH per nm²", "series": [{"series": "Selective deposition: a layer of PhPO₃H₂ [phenylphosphonic acid] on each surface", "what_changes": "the surface"}, {"series": "Selective deposition: a layer of each inhibitor on methylated amorphous SiO₂ (a model of SiOCH), with 2.8 Si–CH₃ and 1.4 OH per nm²", "what_changes": "the inhibitor"}], "layer": "a layer of PC₆H₆O₃ from PhPO₃H₂, held by O–Si bonds, in place of some of the face's OH", "equation": "PhPO₃H₂ + OH* → PC₆H₆O₃* + H₂O", "notation": "A star marks what is bound to the surface.", "method": {"slab": "The slab was cut from a glass that the learned potential PET-MAD-S 1.6 quenched from the melt, and that r²SCAN+rVV10 relaxed to zero stress. Its lower part is held, and the cut bonds there are capped with H or OH. That potential chose which silanols to condense, and CH₃ then took the place of four of the six OH that were left. One OH lies in the open, and the other is sheltered, on a Si that also bears a CH₃. r²SCAN+rVV10 relaxed that, and found none of a learned potential's annealed forms lower. For this record DFT relaxed all but the 34 held atoms of the slab's 109 (Si₂₉C₄H₂₀O₅₆), in a periodic cell of 12.05 by 12.04 Å at 91° (1.45 nm²) that is 32.5 Å high.", "dft": "Plane-wave PAW DFT, with a cutoff of 540 eV (around which the plane waves fade out), the Γ point alone, Gaussian smearing of 0.01 eV and a dipole correction. Each gas is one molecule in a box, at the same cutoff. Structures were converged on r²SCAN+rVV10's own forces, nearly always to 0.04 eV/Å, and to 0.1 unless a doubt says otherwise, by our optimiser, in which a learned potential only chooses the next point. Each energy is then a single point with a search for lower electronic states, magnetic ones included. The values in HSE06-D3(BJ), optB88-vdW, rev-vdW-DF2 and ωB97M-V are such single points on r²SCAN+rVV10's structures, and not those methods' own minima or saddles.", "form": "Its form is the product of a first reaction on the clean face: condensation of its O–H with the face's O–H group. Our rule on r²SCAN+rVV10's rates picked it as the likeliest to last, of the forms that were calculated.", "search": "Molecules were added one at a time, from 189 starts in all, which the potential PET-MAD (PET-MAD-S 1.6, learned from r²SCAN without spin), with D3(BJ) added, relaxed and ranked. In that search each took the lowest site that was left, and the earlier ones kept theirs, though DFT may have preferred other sites at each coverage. The best were also annealed from 450 K with a second learned potential. At each listed coverage DFT took a few steps from the best few of each search, and relaxed the lowest. A lower packing may exist.", "lower_forms": "In r²SCAN+rVV10, a start from the packing of an inhibitor with other tails found the cell with 2 molecules 0.11 eV lower. DFT relaxed each such form, in which molecules or protons have moved, and perhaps some of the face's own atoms and bonds. The energies below are the lowest forms', but the structures, their other properties and the run times are the first search's."}, "known_errors": ["This method's transition states missed our check against measurements: r²SCAN+rVV10 put 18 of 19, mostly of small molecules on silicon and metals, lower against the gas than experiments do, and was off by 0.38 eV on average (76% of their mean size, or 3.7 decades in a rate at 250 °C), and rev-vdW-DF2 by 0.30 eV (59%). A second check judged r²SCAN+rVV10's mean errors by pass marks that we fixed beforehand. Its measurements are mostly of small molecules, and its desorptions mostly of weakly bound ones, near 200 K. The 55 free-energy barriers to desorption from metals were 22% off, mostly too high, which passes, but is no better than guessing one value for all (rev-vdW-DF2 was 30% off, mostly too low, and misses). Without Au and Ag r²SCAN+rVV10's error is 32%, which would miss. The 31 on bare oxides and graphite were 18% off, which passes (rev-vdW-DF2 was 29% off, and misses). The 20 prefactors of desorption were 1.5 decades off, mostly too high, which only just passes, but is no better than guessing one value for all. The 16 free-energy barriers to a first reaction on metals were 26% off, mostly too low, which misses (rev-vdW-DF2 was 26% off, mostly too low, and misses). The 14 free-energy barriers to a layer's decomposition on metals were 51% off, mostly too high, which misses, and is no better than guessing one value for all (rev-vdW-DF2 was 50% off, and misses). The worst was four times too high, in a perfect layer that left its fragments no free site, and 3 more layers gave no value. The 10 chances that a precursor reacts at a collision were 4.2 decades off, too high in 8, which misses, and is no better than guessing one value for all (rev-vdW-DF2 was 4.0 decades off, too high in 8, and misses). About half of those references are our estimates from the dose that saturates a face, whereas the calculation is for its best site. The 12 chances that H₂ or CH₄ reacts at a collision with a metal were 1.6 decades off, too high in 12, which passes (rev-vdW-DF2 was 1.0 decades off, too high in 10, and passes). The 43 full layers' densities were 27% off, which misses. On metals the outcome was right for 42 of 43 molecules that react on heating, and 18 of 27 that leave whole, which misses. Another 5 of its slowest cases hadn't ended. No rate was checked for a precursor of Mo, Ru or Hf, on a native oxide, or for any precursor on a layer.", "Of 30 random early layers that were searched again, twice as hard and from another seed, 28 (nine on conductors) were compared in r²SCAN+rVV10, as the other two had since been given another form. The full layer's count changed in 10 (36%), by one molecule in seven and by two in three, so its density is rough. At the same coverage the mean energy of adding moved by 0.05 eV on average (4% of its mean size), either way. The first molecule's moved by over 0.1 eV in five, and by 0.69 eV (32%) at most.", "This is one patch of 1.5 nm² of one glass, whose sites differ from each other and from other patches'. It has strained small rings, and hollows about 5 Å deep. Its methyls are all on top, where a real low-k film also has them inside, and often pores.", "Every molecule takes one form, that of the first on the clean face, and counts only if it lies about as close to the face as that. Later reactions, such as further bonds to the face or cross-links, are left out, as are the barriers to adding each molecule. The cell holds a whole number of molecules, so the density comes in steps of 0.69 per nm². A real layer has disorder and gaps that so small a cell can't show.", "Energies are electronic ones, extrapolated to no smearing, with no zero-point, thermal or entropy terms and no spin–orbit coupling. They hold for this slab and coverage, and the slab's size wasn't varied for this case.", "These are calculated steps on ideal slabs, and no forecast of whether or where a film grows, even where the methods agree. A rule that we built on such steps called 22 of 50 published cases of selective deposition rightly (44%), where always saying “no selectivity” gets 25.", "The SiOCH slab may not be in its lowest form. "], "doubts": ["Some of these results are doubtful; see the notes after them."], "coverages": {"about": "An energy of adding is the equation's, for each molecule that was added since the row before, and is negative where that is favourable. Heights are those of each molecule's top atom above the clean face's four highest heavy atoms. The hidden share and the widest opening (a circle's diameter) are of the molecules' van der Waals spheres, seen from straight above. The spacing is the mean distance to the nearest molecule's foot. Charges are Bader's, for each molecule's largest fragment. All but the energies are r²SCAN+rVV10's.", "in_order": [{"molecules": 0, "per_nm2": 0.0, "protons_on_the_face": {"O–H": 2}, "dipole_e_Å": -0.13, "levels_from_the_vacuum_eV": {"highest_filled": -7.73, "lowest_empty": -1.43}}, {"molecules": 1, "per_nm2": 0.7, "is": "the full layer", "energy_of_adding_eV": {"r²SCAN+rVV10": -0.48, "rev-vdW-DF2": -0.44, "optB88-vdW": -0.62, "HSE06-D3(BJ)": -0.62, "ωB97M-V": -0.56}, "bonds_to_the_face": {"O–Si": {"for_each_molecule": 1.0, "mean_Å": 1.63}}, "heights_Å": [3.5], "spacing_Å": 12.0, "hidden_share": 0.3, "widest_opening_Å": 8.3, "charge_e": -0.84, "protons_on_the_face": {"O–H": 1}, "dipole_e_Å": -0.02, "levels_from_the_vacuum_eV": {"highest_filled": -6.76, "lowest_empty": -1.74}}, {"molecules": 2, "per_nm2": 1.4, "is": "one more than the full layer", "bonds_to_the_face": {"O–Si": {"for_each_molecule": 1.0, "mean_Å": 1.66}}, "heights_Å": [3.5, 5.2], "spacing_Å": 5.2, "hidden_share": 0.54, "widest_opening_Å": 4.6, "charge_e": -0.84, "dipole_e_Å": 0.17, "levels_from_the_vacuum_eV": {"highest_filled": -6.57, "lowest_empty": -1.78}}]}, "full_layer": {"criterion": "By our own criterion the layer is full once further molecules would each gain over 0.5 eV less than the first, on average. That is the least limit that we use.", "molecules": 1, "per_nm2": 0.7, "count_by_each_method_among_the_listed_coverages": {"r²SCAN+rVV10": 1, "rev-vdW-DF2": 1, "optB88-vdW": 1, "HSE06-D3(BJ)": 1, "ωB97M-V": 1}}, "values": [{"quantity": "the energy of adding the first molecule", "eV": {"r²SCAN+rVV10": -0.48, "rev-vdW-DF2": -0.44, "optB88-vdW": -0.62, "HSE06-D3(BJ)": -0.62, "ωB97M-V": -0.56}, "agreement": "The slab's 5 methods with dispersion agree on the sign, and span 0.18 eV, or 38% of r²SCAN+rVV10's value."}], "structure": {"about": "The full layer as r²SCAN+rVV10 relaxed it, in Å, without the hydrogens on carbon. The vacuum lies along +z.", "cell_in_the_plane": [[12.05, 0.0], [-0.18, 12.04]], "molecules": ["O 11.25 0.84 15.77; P 10.96 0.98 17.32; O 10.30 2.21 17.77; O 12.46 0.80 17.84; C 10.08 -0.52 17.76; C 8.94 -0.42 18.56; C 8.25 -1.57 18.92; C 8.69 -2.81 18.49; C 9.82 -2.91 17.69; C 10.52 -1.77 17.32; H 12.59 1.28 18.67"], "atoms_of_the_face_that_they_are_bonded_to": "Si 10.29 0.69 14.46"}, "notes_on_the_results": {"doubts": ["The layer that we call full hides 30% of the face, not counting the face's own groups, and has an opening 8.3 Å wide. Molecules in another form might fill that."]}, "run_times": ["search for a layer's packing with the learned potential PET-MAD and D3(BJ), 3 runs (125 to 157 atoms): 2 to 490 s each on 32 vCPUs (Intel Xeon).", "r²SCAN+rVV10 relaxation, with the learned potential PET-MAD choosing the steps, 2 runs (109 atoms): 19 to 82 s each on 16 vCPUs (AMD EPYC, Intel Xeon).", "r²SCAN+rVV10 single point, with a search for lower electronic states, 4 runs (109 to 137 atoms): 48 to 174 s each on 16 vCPUs (AMD EPYC, Intel Xeon).", "anneals by molecular dynamics, and relaxations with a learned potential, and not DFT, 2 runs (123 to 137 atoms): 92 to 158 s each on one shared H100.", "r²SCAN+rVV10 start of a relaxation, with the learned potential PET-MAD choosing the steps, 10 runs (123 to 137 atoms): 43 to 147 s each on 16 vCPUs (AMD EPYC, Intel Xeon).", "r²SCAN+rVV10 relaxation of a molecule in the DFT code, with the learned potential PET-MAD choosing the steps, 2 runs (3 to 17 atoms): 19 to 45 s each on 8 vCPUs (AMD EPYC, Intel Xeon).", "r²SCAN+rVV10 single point of a molecule in the DFT code, with a search for lower electronic states, 2 runs (3 to 17 atoms): 21 to 147 s each on 8 vCPUs (AMD EPYC, Intel Xeon).", "rev-vdW-DF2 single point, with a search for lower electronic states, 4 runs (109 to 137 atoms): 40 to 61 s each on 16 vCPUs (AMD EPYC).", "optB88-vdW single point, with a search for lower electronic states, 4 runs (109 to 137 atoms): 46 to 96 s each on 16 vCPUs (AMD EPYC, Intel Xeon).", "HSE06-D3(BJ) single point, with a search for lower electronic states (109 atoms): 18 s on one H200.", "ωB97M-V single point, with a search for lower electronic states (109 atoms): 25 s on one H200.", "HSE06-D3(BJ) single point, with a search for lower electronic states, 3 runs (109 to 137 atoms): 304 to 520 s each on 16 vCPUs (AMD EPYC, Intel Xeon).", "ωB97M-V single point, with a search for lower electronic states, 3 runs (109 to 137 atoms): 609 to 783 s each on 16 vCPUs (AMD EPYC, Intel Xeon).", "rev-vdW-DF2 single point of a molecule in the DFT code, with a search for lower electronic states, 2 runs (3 to 17 atoms): 19 to 35 s each on 8 vCPUs (AMD EPYC).", "optB88-vdW single point of a molecule in the DFT code, with a search for lower electronic states, 2 runs (3 to 17 atoms): 19 to 66 s each on 8 vCPUs (AMD EPYC, Intel Xeon).", "HSE06-D3(BJ) single point of a molecule in the DFT code, with a search for lower electronic states (17 atoms): 85 s on 16 vCPUs (Intel Xeon).", "ωB97M-V single point of a molecule in the DFT code, with a search for lower electronic states (17 atoms): 85 s on 16 vCPUs (AMD EPYC).", "HSE06-D3(BJ) single point of a molecule in the DFT code, with a search for lower electronic states (3 atoms): 23 s on 8 vCPUs (AMD EPYC).", "ωB97M-V single point of a molecule in the DFT code, with a search for lower electronic states (3 atoms): 45 s on 8 vCPUs (AMD EPYC)."]}